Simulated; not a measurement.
{"formula": "Ca3La2Pd2", "space_group": "C2/m", "property": "magnetic moments under pressure", "method": {"name": "r²SCAN, from cells of slightly less and more volume with the shape and atoms relaxed, at 0 K", "program": "dft", "known_error": "In our tests of r²SCAN on three strongly magnetic metals, the net moment's fall with pressure was within 12% of the measured one in two of them, but three times too small in YFe₂, and in 29 crystals whose d ln m/d ln V was 1 or more, another meta-GGA found no magnetic order in half, and typically differed by a factor of two in the rest."}, "notes": ["The remaining notes are on the crystal's structure and ground state.", "r²SCAN can give a metal moments that are too large, or that the real one lacks, and can choose the wrong order."], "caution": "The crystal's structure or ground state is in some doubt; see the notes after the results.", "values": {"log_moment_slope_with_log_volume": 0.24, "hydrostatic_bulk_modulus_GPa": 29.1}, "structure": {"cell": {"a": 12.901, "b": 3.959, "c": 9.433, "beta": 114.08}, "sites": [["Ca", "2a", 0, 0, 0], ["Ca", "4i", 0.1206, 0, 0.4272], ["La", "4i", 0.3237, 0, 0.1849], ["Pd", "4i", 0.3222, 0, 0.7727]], "relaxed_in": "r²SCAN", "starting_structure": "a calculated one from the Alexandria database"}, "ground_state": {"method": "r²SCAN", "program": "dft", "energy_above_hull_meV_per_atom": 43, "magnetic_order": "ferromagnetic", "kind_of_order_is_decided_in_this_method": false}, "notes_on_the_results": {"notes": ["With 2% less and more volume (steps of 0.02 in ln V), and the shape and atoms relaxed, in the same magnetic order, the pressure changes by +0.60 and −0.56 GPa, which is a bulk modulus of 29.1 GPa. Each 1% of volume changes a by 0.41%, b by 0.23% and c by 0.31%, and the angles too.", "The integral of the spin density's size, which is 0.22 μB per atom, changes by −0.75% when squeezed and by +0.22% when stretched, so d ln m/d ln V is 0.24. The net moment changes by −0.003 and −0.004 μB per formula unit.", "The remaining notes are on the crystal's structure and ground state.", "The magnetic order is undecided, since a rougher run with opposed spins, which are slight within the atomic spheres, ended near or below parallel spins and wasn't followed up."]}, "run_times": {"this_property": ["r²SCAN relaxation in a fixed cell, 9 runs (7 atoms, 432 k-points, spin-polarised): from 46 s (2 steps) to 5.8 min (4 steps) on 16 vCPUs, summing to 22 min."]}}